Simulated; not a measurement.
{"series": "Exchange of hydroxide, oxide or water for L, with a charge of 0, to give W(VI) with 3 × L, at a net charge of −1", "what_changes": "the ligand L", "about": "These values are gathered from the members' own records, and the series may have further members that aren't given here. A pair of members is compared in the methods that have both. The methods disagree on it if two put it in opposite orders, each by more than any stated margin, and it's otherwise too close to tell if one is within that margin. Signs are counted likewise. A percentage is null where the mean size is within the margin. Agreement between methods doesn't show that they're right.", "quantities": [{"quantity": "log₁₀ K of exchange, with 12 outer waters", "methods_and_checks": ["Single points in def2-TZVPD and SMD water, with any CCSD(T) in a local approximation (DLPNO) and near its basis limit, on B3LYP-D4's structures and vibrations of the lowest forms that a learned potential proposed, at 25 °C. Any CCSD(T) has ωB97M-V's outer waters. All methods share their arrangements, which scatter by about 6 kJ/mol a solute, so small differences between members may be chance. We found too few measured constants of this sort to check it. As a rough guide, this is the check of our binding constants. Against 553 binding constants that were measured, or follow from measured constants, ωB97M-V's values with 12 outer waters were 2.5 powers of ten off on average (50% of their mean size), with a mean error of +1.8.", {"for": ["fluoride, as HF", "peroxide, as H₂O₂"], "about": "The local approximation can err more for a metal's oxo ions than for other species. On seven such reactions it was within 0.04 eV of canonical CCSD(T) for four, and off by 1.0, 2.2 and 2.3 powers of ten for the rest, the last being for HMnO₄'s pKa with no outer waters, which it puts at −2.0 against the canonical −4.3 (about 50% off)."}], "members": [{"member": "fluoride, as HF", "note": "[WO₂F₂(OH)(H₂O)]⁻ + HF ⇌ [WO₂F₃(H₂O)]⁻ + H₂O.", "ωB97M-V": 2.0, "PBE0-D3(BJ)": 1.4, "r²SCAN-D4": 1.0, "CCSD(T)": 1.6}, {"member": "oxalate, as C₂H₂O₄", "note": "[WO₂(C₂HO₄)(C₂O₄)(H₂O)]⁻ + C₂H₂O₄ ⇌ [WO(C₂HO₄)(C₂O₄)₂(H₂O)]⁻ + H₂O. Its record lists a doubt.", "ωB97M-V": -0.1, "PBE0-D3(BJ)": -0.6, "r²SCAN-D4": 1.0}, {"member": "peroxide, as H₂O₂", "note": "[WO(O₂)₂(OH)(H₂O)]⁻ + H₂O₂ ⇌ [WO(HO₂)(O₂)₂(H₂O)]⁻ + H₂O. Its record lists a doubt.", "ωB97M-V": -1.9, "PBE0-D3(BJ)": -0.8, "r²SCAN-D4": -1.0, "CCSD(T)": -1.5}], "agreement": {"margin": 0.5, "all methods": {"on_each_member's_sign": {"agree": 2, "disagree": 1}, "on_each_pair's_order": {"agree": 1, "disagree": 0, "too_close_to_tell": 2}}, "PBE0-D3(BJ) against ωB97M-V": {"on_each_member's_sign": {"agree": 2, "disagree": 0, "too_close_to_tell": 1}, "on_each_pair's_order": {"agree": 2, "disagree": 0, "too_close_to_tell": 1}, "mean_difference": 0.0, "mean_absolute_difference_as_percent_of_the_mean_size": 55.0, "mean_absolute_difference_in_changes_between_members_as_percent_of_their_mean_size": 43.6}, "r²SCAN-D4 against ωB97M-V": {"on_each_member's_sign": {"agree": 2, "disagree": 0, "too_close_to_tell": 1}, "on_each_pair's_order": {"agree": 2, "disagree": 0, "too_close_to_tell": 1}, "mean_difference": 0.333, "mean_absolute_difference_as_percent_of_the_mean_size": 75.0, "mean_absolute_difference_in_changes_between_members_as_percent_of_their_mean_size": 53.8}, "CCSD(T) against ωB97M-V": {"on_each_member's_sign": {"agree": 2, "disagree": 0}, "on_each_pair's_order": {"agree": 1, "disagree": 0}, "mean_difference": 0.0, "mean_absolute_difference_as_percent_of_the_mean_size": 20.5, "mean_absolute_difference_in_changes_between_members_as_percent_of_their_mean_size": 20.5}}}, {"quantity": "log₁₀ K of exchange, with no outer waters", "methods_and_checks": ["Single points in def2-TZVPD and SMD water, with any CCSD(T) in a local approximation (DLPNO) and near its basis limit, on B3LYP-D4's structures and vibrations of the lowest forms that a learned potential proposed, at 25 °C. Each species' form was chosen by ωB97M-V, allowing for outer waters, and so needn't be its lowest without them, or in another method. We found too few measured constants of this sort to check it. As a rough guide, this is the check of our binding constants. Against 553 binding constants that were measured, or follow from measured constants, ωB97M-V's values with no outer waters were 9.3 powers of ten off on average (185% of their mean size), with a mean error of +9.3.", {"for": ["fluoride, as HF", "peroxide, as H₂O₂"], "about": "The local approximation can err more for a metal's oxo ions than for other species. On seven such reactions it was within 0.04 eV of canonical CCSD(T) for four, and off by 1.0, 2.2 and 2.3 powers of ten for the rest, the last being for HMnO₄'s pKa with no outer waters, which it puts at −2.0 against the canonical −4.3 (about 50% off)."}], "members": [{"member": "fluoride, as HF", "note": "[WO₂F₂(OH)(H₂O)]⁻ + HF ⇌ [WO₂F₃(H₂O)]⁻ + H₂O.", "ωB97M-V": 6.6, "PBE0-D3(BJ)": 6.3, "r²SCAN-D4": 7.0, "LC-ωPBE-D3(BJ)": 6.9, "CCSD(T)": 6.2}, {"member": "oxalate, as C₂H₂O₄", "note": "[WO₂(C₂HO₄)(C₂O₄)(H₂O)]⁻ + C₂H₂O₄ ⇌ [WO(C₂HO₄)(C₂O₄)₂(H₂O)]⁻ + H₂O. Its record lists a doubt.", "ωB97M-V": -3.1, "PBE0-D3(BJ)": -4.3, "r²SCAN-D4": -2.4, "LC-ωPBE-D3(BJ)": -3.7}, {"member": "peroxide, as H₂O₂", "note": "[WO(O₂)₂(OH)(H₂O)]⁻ + H₂O₂ ⇌ [WO(HO₂)(O₂)₂(H₂O)]⁻ + H₂O. Its record lists a doubt.", "ωB97M-V": -1.2, "PBE0-D3(BJ)": -1.2, "r²SCAN-D4": -0.1, "LC-ωPBE-D3(BJ)": -1.7, "CCSD(T)": -0.9}], "agreement": {"margin": 0.5, "all methods": {"on_each_member's_sign": {"agree": 2, "disagree": 0, "too_close_to_tell": 1}, "on_each_pair's_order": {"agree": 3, "disagree": 0}}, "PBE0-D3(BJ) against ωB97M-V": {"on_each_member's_sign": {"agree": 3, "disagree": 0}, "on_each_pair's_order": {"agree": 3, "disagree": 0}, "mean_difference": -0.5, "mean_absolute_difference_as_percent_of_the_mean_size": 13.8, "mean_absolute_difference_in_changes_between_members_as_percent_of_their_mean_size": 12.4}, "r²SCAN-D4 against ωB97M-V": {"on_each_member's_sign": {"agree": 2, "disagree": 0, "too_close_to_tell": 1}, "on_each_pair's_order": {"agree": 3, "disagree": 0}, "mean_difference": 0.733, "mean_absolute_difference_as_percent_of_the_mean_size": 20.2, "mean_absolute_difference_in_changes_between_members_as_percent_of_their_mean_size": 7.2}, "LC-ωPBE-D3(BJ) against ωB97M-V": {"on_each_member's_sign": {"agree": 3, "disagree": 0}, "on_each_pair's_order": {"agree": 3, "disagree": 0}, "mean_difference": -0.267, "mean_absolute_difference_as_percent_of_the_mean_size": 12.8, "mean_absolute_difference_in_changes_between_members_as_percent_of_their_mean_size": 9.3}, "CCSD(T) against ωB97M-V": {"on_each_member's_sign": {"agree": 2, "disagree": 0}, "on_each_pair's_order": {"agree": 1, "disagree": 0}, "mean_difference": -0.05, "mean_absolute_difference_as_percent_of_the_mean_size": 9.0, "mean_absolute_difference_in_changes_between_members_as_percent_of_their_mean_size": 9.0}}}, {"quantity": "the product's shortest bond from the centre to that ligand, in Å", "methods_and_checks": ["B3LYP-D4 in C-PCM water, with no outer waters. Each species' form was chosen by ωB97M-V, allowing for outer waters, and so needn't be its lowest without them, or in another method."], "members": [{"member": "fluoride, as HF", "note": "In [WO₂F₃(H₂O)]⁻.", "B3LYP-D4": 1.932}, {"member": "oxalate, as C₂H₂O₄", "note": "In [WO(C₂HO₄)(C₂O₄)₂(H₂O)]⁻.", "B3LYP-D4": 2.036}, {"member": "peroxide, as H₂O₂", "note": "In [WO(HO₂)(O₂)₂(H₂O)]⁻.", "B3LYP-D4": 1.955}]}]}